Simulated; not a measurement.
{"material": "amorphous Al₈₂Ti₁₃Ta₅ oxide", "nominal_atomic_percent": {"Al": 31.36, "O": 61.76, "Ta": 1.91, "Ti": 4.97}, "how_its_cells_were_made": "The learned potential PET-MAD-S 1.6 cooled 6 melts of about 102 atoms (starting temperature 2900 to 3200 K) at 65 to 71 K/ps, with its pressure corrected to DFT's, to 45% of their starting temperature, and then to 300 K in a few ps. VASP, in r²SCAN+rVV10 without spin, then relaxed each glass's atoms and volume at 0 K. Springs kept the hot anions from pairing. So fast a quench leaves more disorder than a real glass has, and the composition may really crystallise or unmix.", "cell": "Number 3 of 6. One cell's values scatter about the glass's.", "atoms_in_the_cell": {"Al": 32, "O": 63, "Ta": 2, "Ti": 5}, "structure": {"method": "A learned potential's quench, last relaxed in r²SCAN+rVV10 by our DFT code.", "cubic_cell_side_angstrom": 10.261, "positions_angstrom": {"Al": [[9.03, 9.12, 0.24], [4.26, 9.85, 1.97], [5.04, 5.84, 2.86], [1.39, 7.7, 9.28], [1.29, 0.49, 8.97], [7.53, 6.81, 5.02], [7.46, 0.39, 2.16], [7.78, 9.54, 5.16], [7.76, 7.45, 2.16], [9.65, 4.76, 2.32], [0.76, 7.35, 1.84], [2.13, 1.89, 3.01], [4.04, 9.58, 9.08], [2.24, 9.03, 4.08], [5.38, 2.39, 2.49], [0.86, 3.51, 6.28], [9.72, 9.29, 7.56], [0.06, 4.57, 9.27], [3.04, 2.19, 0.46], [5.9, 0.98, 5.79], [4.9, 8.33, 4.79], [10.09, 8.02, 4.73], [7.41, 4.35, 3.52], [6.94, 9.99, 8.3], [2.83, 8.08, 6.66], [9.25, 2.21, 7.72], [2.35, 4.73, 2.84], [9.46, 1.92, 4.08], [5.84, 7.43, 7.45], [10.14, 6.22, 6.98], [7.45, 5.74, 8.93], [5.47, 7.46, 0.2]], "O": [[2.43, 2.64, 6.48], [7.11, 7.98, 6.29], [9.95, 4.1, 0.71], [5.4, 9.14, 8.06], [4.43, 1.26, 6.73], [3.78, 8.66, 3.22], [4.54, 8.99, 0.42], [1.76, 3.52, 4.23], [1.14, 1.76, 10.23], [5.63, 3.03, 8.34], [6.42, 5.67, 7.46], [8.22, 0.63, 3.85], [8.62, 2.35, 9.6], [2.98, 0.8, 1.74], [9.3, 6.6, 5.5], [8.94, 3.52, 3.43], [1.38, 5.77, 9.23], [7.95, 3.29, 7.28], [9.4, 7.53, 1.11], [3.97, 2.33, 3.75], [4.41, 7.31, 6.35], [8.21, 5.73, 2.68], [9.13, 5.62, 8.41], [6.06, 6.77, 1.66], [7.34, 0.49, 6.73], [6.44, 0.85, 9.51], [1.58, 7.92, 5.39], [0.36, 7.75, 7.76], [8.4, 9.14, 8.8], [4.86, 2.58, 0.78], [2.87, 8.34, 8.44], [1.11, 5.19, 6.38], [7.41, 9.01, 1.34], [3.09, 3.62, 9.41], [3.52, 9.37, 5.55], [3.59, 5.57, 1.74], [3.21, 0.93, 9.22], [6.68, 7.29, 9.22], [4.38, 4.11, 6.59], [1.8, 10.23, 7.25], [0.32, 3.33, 8.05], [5.84, 6.93, 4.12], [9.47, 9.32, 5.8], [5.98, 9.76, 4.84], [7.22, 5.02, 5.13], [0.6, 9.27, 9.8], [3.65, 5.21, 4.07], [2.02, 7.31, 0.66], [7.23, 2.24, 1.71], [4.32, 6.38, 9.55], [1.92, 0.56, 4.3], [0.76, 8.47, 3.19], [9.99, 0.7, 8.07], [5.65, 0.57, 2.45], [0.32, 1.83, 2.67], [5.81, 4.16, 2.89], [2.37, 3.28, 1.79], [6.22, 2.61, 5.17], [0.85, 5.7, 2.62], [9.91, 2.31, 5.76], [7.05, 4.51, 10.05], [9.05, 0.43, 1.1], [8.23, 8.11, 3.87]], "Ta": [[6.7, 2.64, 10.12], [6.44, 3.95, 6.57]], "Ti": [[3.87, 2.83, 7.93], [3.5, 3.64, 4.96], [9.88, 2.04, 0.85], [3.01, 5.53, 10.25], [2.71, 0.75, 6.01]]}}, "density": {"method": "The volume that VASP's r²SCAN+rVV10 gave after the learned potential's quench.", "known_error": "It was 4% from the measured density (root mean square) in 45 oxide glasses and dense films.", "g_per_cm3": 3.8}, "thermal_conductivity": {"method": "Calculated by the harmonic theory of Allen and Feldman, in r²SCAN+rVV10 without spin, by our plane-wave PAW DFT code. That relaxed the cell's atoms again at its volume, to 0.003 eV/Å, and found its force constants by perturbation theory, at 500 eV and Γ. They were interpolated to 4×4×4 wavevectors, with the long-ranged forces of the Born charges. A mode's diffusivity sums its couplings to the others by the heat flux, and we gave that sum's delta function a Gaussian's standard deviation of 1.5 meV, which is four spacings of the lower half of the modes. The modes have Bose–Einstein statistics, and the structure is frozen at every temperature. Anharmonicity, the long free paths of sound waves, any electrons' heat and a film's interfaces are left out.", "known_error": "It usually reads low, and it failed its check on films. For about 55 bulk oxide glasses at room temperature, it gave a median 0.8 of the measured value, and 0.65 to 1.1 for eight in ten. About a quarter of those were measured as diffusivities, which we multiplied by our own heat capacities. For 19 oxide and nitride films the median was 0.8 too, but that range was 0.5 to 1.6, and it predicted the changes between one laboratory's films no better than assuming none. In–Zn and In–Ga–Zn oxides read 0.45 to 0.75, and no oxide of Hf or Zr could be checked. Other temperatures are nearly unchecked, and the cold values can be much lower still, as Si₃N₄'s was at 100 K.", "at_300_k_w_per_m_k": 1.39, "along_x_y_and_z_at_300_k_w_per_m_k": [1.42, 1.35, 1.4], "by_temperature_w_per_m_k": {"100 K": 0.513, "150 K": 0.826, "200 K": 1.07, "250 K": 1.25, "300 K": 1.39, "400 K": 1.56, "500 K": 1.66, "600 K": 1.72}}, "dielectric_response": {"method": "Perturbation theory in r²SCAN+rVV10 by our DFT code, on a shifted 2×2×2 mesh, with the ions' part from the harmonic modes at Γ. One soft mode can dominate that part in a cell.", "known_error": "These weren't themselves checked against measurements. In 356 oxide cells both constants were a median 2% above those of a method in VASP, whose static constant erred by about 25% against measured oxides. That one was 1.6 to 1.8 times too high for five of nine films with much La or Zr, and only 0.4 to 0.6 of the four highest measured constants, those of Nb₂O₅, SrTa₂O₆, LaLuO₃ and a bismuth borate.", "electronic_dielectric_constant": 3.33, "static_dielectric_constant": 12.0, "mean_born_charges_e": {"Al": 2.93, "O": -1.99, "Ta": 5.42, "Ti": 4.14}}, "run_times": ["r²SCAN+rVV10 relaxation, perturbation theory with a field and Allen–Feldman sums in our DFT code (102 atoms): 383 s on 16 vCPUs (AMD EPYC)."]}